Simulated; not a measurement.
{"formula": "Tl4CePu3S8", "space_group": "R-3m", "property": "Bader charges", "method": {"name": "r²SCAN+rVV10, with Bader's analysis of the density", "program": "our DFT code", "known_error": "In our tests on over 100 crystals, our DFT code's and VASP's mean charges of an element differed by 0.01 e in the median, and by about 0.3 e at most, in perchlorates, where our DFT code's match a calculation with all the electrons."}, "notes": ["A Bader charge is not an oxidation state: in a salt it's usually smaller, and in an alloy it also counts how the atoms share the space.", "Our own script averages the atoms' charges, and gives any maximum of the density on a bond between two like atoms of a non-metal or metalloid to those atoms.", "The values leave out spin–orbit coupling.", "The remaining notes are on the crystal's structure and ground state.", "r²SCAN leaves the 4f electron of trivalent Ce at the Fermi level, which can make an insulator a metal. A partly filled 4f shell has several states in r²SCAN, and a calculation can end in one that is up to 0.1 eV per atom above the lowest.", "A partly filled 5f shell has several states in r²SCAN, and a calculation can end in one that is up to 0.1 eV per atom above the lowest, with another gap and another ranking of the magnetic orders.", "r²SCAN puts the filled 5f levels of plutonium too high and the empty ones too low, so the real gap may be much wider than r²SCAN's. The ground state leaves out spin–orbit coupling, which may narrow or close its gap.", "r²SCAN+rVV10 can choose the wrong magnetic order, or give one to a crystal that really has none."], "caution": "The crystal's structure or ground state is in some doubt; see the notes after the results.", "structure": {"cell": {"a": 8.258, "c": 22.102}, "sites": [["Tl", "3a", 0, 0, 0], ["Tl", "9e", 0.5, 0, 0], ["Ce", "3b", 0, 0, 0.5], ["Pu", "9d", 0.5, 0, 0.5], ["S", "6c", 0, 0, 0.2333], ["S", "18h", 0.1649, 0.8351, 0.0988]], "relaxed_in": "r²SCAN+rVV10", "starting_structure": "a calculated one from the Alexandria database"}, "values": {"mean_charges_e": {"Tl": 0.59, "Ce": 1.85, "Pu": 1.81, "S": -1.21}, "mean_basin_volumes_Å3": {"Tl": 30.5, "Ce": 20.2, "Pu": 20.6, "S": 28.9}}, "ground_state": {"method": "r²SCAN+rVV10", "program": "our DFT code", "energy_above_hull_meV_per_atom": 0, "magnetic_order": "ferromagnetic", "kind_of_order_is_decided_in_this_method": false}, "notes_on_the_results": {"notes": ["The remaining notes are on the crystal's structure and ground state.", "The ground state's moments on plutonium are the spins alone, without the orbital moments that spin–orbit coupling brings. The real moments on plutonium, and their order, may be quite different, or they may vanish.", "The magnetic order is undecided, since the lowest states are too close to rank with confidence."]}, "run_times": {"this_property": ["Our DFT code, r²SCAN+rVV10 single point with Bader charges (16 atoms, 8×8×8 k-mesh, spin-polarised): 2.3 min on 16 vCPUs (AMD EPYC)."]}}